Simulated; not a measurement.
{"film": "amorphous Ga–Zn oxide (Ga:Zn = 1:5)", "defect": "an oxygen vacancy", "method": "Plane-wave PAW DFT in VASP 6.6.1, with the potentials In_d, Ga_d_GW, Zn, O and H, at 450 eV, in a periodic amorphous cell of about 72 metal atoms, made self-consistent at the one k-point (¼, ¼, ¼). Each run begins with a rough one in PBEsol, which in a charged cell gives a BRMIX warning, as it starts from neutral atoms. Every run is a single point at a structure that r²SCAN relaxed in our DFT code, in a cell that a learned potential had quenched. A defect's structure is a minimum from a search about one site. It needn't be the lowest there, nor its charge the stable one. The cell has one defect for about 100 O, and a uniform background cancels any charge. Its O are matched to the perfect film's by the least movement, which also names any vacant site, and a distance from the defect is from the nearest of that site and its H. The O K edge is the absorption of X-rays by one O's 1s electron, in the dipole approximation, as the mean of three polarisations. The cell is made self-consistent, without spin, with a whole 1s electron or half of one taken from that O and from the cell, in the meta-GGA r²SCAN or LAK. With that density held, the empty levels are found at four special k-points. A line's energy is its level, plus the cost in total energy of the whole hole in the same functional, plus one constant for each method, which puts crystalline ZnO's highest peak at 537.6 eV, the median of seven published spectra, which span 1.1 eV. Lines are Gaussians, 1 eV wide at half height, and there are no vibrations or excitations of a second electron. Everything is for 528 to 548 eV. The edge is where the cross-section first reaches 0.25 Mb, the mean energy is weighted by it, and a peak is a maximum that stands out by 3% of the highest. An initial-state shift is the depth of r²SCAN's 1s level with no hole, less the mean in the perfect cell. For that, the levels of the half of the atoms that lie furthest from the defect are aligned with the perfect cell's. The O is the hydroxyl's, or at a vacancy the one within 4 Å whose level the vacancy changes most, up or down. It's compared with the O at the same site of the perfect film. A film's spectrum would be the mean over all its O. In, Ga and Zn count as bonded to O within 2.65, 2.35 and 2.5 Å, and to H within 2.45, 2.2 and 2.25, and H to O within 1.3.", "film's_making": "The film is modelled by 7 cubic, periodic and stoichiometric cells of 150 atoms, with no surface and no hydrogen of their own. A learned potential cooled each from a melt, at 30 K/ps from 1,900 to 700 K, at no pressure. Most compositions were cooled more slowly, but those like this one then tend to crystallise. 1 more of this film's cells was dropped for beginning to crystallise. r²SCAN relaxed the cells to zero pressure, though a cube keeps a shear stress of about 1 GPa, and aged them: it put a vacancy (neutral, and +2) or a proton at each O, or a hydride beside each metal atom, relaxed, undid that and relaxed again, and kept any form that was over 0.04 eV lower with no O–O or metal–metal bond. A wider search can still find lower ones. A sputtered or ALD film isn't made so, and its structure may differ.", "known_errors": "At three sites in r²SCAN with a whole hole, a 3×3×3 mesh in place of the four k-points changed the cross-section by 1% on average, and moved the edge and peaks by at most 0.1 eV, though a faint peak can come or go. No larger cell was tried, and no second code has repeated a spectrum.", "lab_check": "Six measured peaks of crystalline β-Ga₂O₃, In₂O₃ and Mg(OH)₂ were compared with our nearest ones. On the scale that we had fixed beforehand, from the highest peaks of ZnO and MgO, r²SCAN's with a whole hole were 1.0 eV off on average, or 30% of the peaks' spacing, which misses our bar of 15%. That matched different peaks of MgO, so after seeing the spectra we set the scale here on ZnO alone. On it the miss is 0.5 eV (15%) with a whole hole in either functional, which is no fresh test. Half a hole does as well on the oxides, but gives no separate first peak in the hydroxide. The heights weren't checked, and we found no measured spectrum of a film like these or of a defect.", "series": "O K edges: oxygen vacancies in amorphous Ga–Zn oxide (Ga:Zn = 1:5)", "cell": {"name": "cell 2, site 83", "atoms_with_no_defect": "Ga12 Zn60 O78", "side_Å": 12.43, "film's_density_g/cm³": 5.27}, "charge": "0", "metals_about_the_vacant_site_in_the_perfect_film": "GaZn2", "atoms_within_4_Å_of_the_defect_or_described_below,_by_their_numbers_in_this_cell,_xyz_in_Å": "the vacant site: 0.00 0.00 0.00; Ga 3: 0.56 0.28 -1.44; Zn 32: -0.70 -1.51 -0.18; Zn 28: 0.80 -0.06 2.28; O 90: 0.92 2.16 -1.05; Zn 37: 1.60 2.21 0.70; Zn 48: 2.21 -1.74 -0.25; O 73: 2.32 -0.38 -1.65; O 99: 2.09 -1.18 1.61; O 80: 0.70 -2.91 -0.62; O 140: -1.62 2.12 1.58; O 115: -1.33 -2.36 1.63; O 116: -2.27 -1.71 -1.43; O 95: 0.08 0.34 -3.27; O 121: -0.72 0.00 3.37; O 87: 1.81 1.71 2.48; Zn 52: -2.26 -1.10 2.76; Ga 9: -3.27 1.57 0.97; O 92: -3.60 -0.26 1.34", "about_this_form": ["In r²SCAN this form's highest filled level lies 0.3 to 0.7 eV under the conduction edge. "], "O": "atom 99", "is": "the most changed O within 4 Å", "neighbours_(and_how_many_O_each_metal_has)": "Zn at 1.84 Å (3 O), Zn at 1.89 Å (4 O), Zn at 1.94 Å (4 O)", "from_the_defect_Å": 2.89, "in_the_perfect_film": "Zn at 1.87 Å (4 O), Zn at 1.91 Å (4 O), Zn at 1.93 Å (4 O)", "moved_from_there_Å": 0.06, "initial-state_shift_in_r²SCAN_eV": -0.49, "of_which_the_change_from_the_perfect_film_eV": 0.45, "absorption_in_the_perfect_film": {"cross-section_in_Mb_at_every_0.5_eV_from_528_eV": {"r²SCAN, whole hole": "0.00 0.00 0.00 0.00 0.01 0.05 0.12 0.23 0.37 0.58 0.74 0.77 0.73 0.74 0.75 0.83 1.00 1.09 0.90 0.69 0.61 0.57 0.53 0.50 0.44 0.40 0.41 0.40 0.39 0.40 0.40 0.40 0.41 0.46 0.46 0.37 0.33 0.33 0.37 0.40 0.38", "r²SCAN, half a hole": "0.00 0.00 0.00 0.02 0.05 0.09 0.16 0.25 0.37 0.56 0.68 0.70 0.74 0.73 0.73 0.84 1.08 1.22 1.12 0.99 0.87 0.76 0.68 0.62 0.57 0.56 0.54 0.50 0.47 0.47 0.46 0.47 0.53 0.57 0.48 0.40 0.38 0.42 0.44 0.43 0.40", "LAK, whole hole": "0.00 0.00 0.00 0.00 0.02 0.06 0.14 0.25 0.42 0.63 0.75 0.72 0.69 0.74 0.78 0.85 0.99 1.03 0.83 0.65 0.59 0.55 0.50 0.47 0.41 0.39 0.39 0.39 0.38 0.38 0.39 0.39 0.40 0.45 0.43 0.34 0.31 0.32 0.37 0.40 0.37"}, "peaks_in_eV_(and_Mb)": {"r²SCAN, whole hole": "533.3 (0.77), 536.4 (1.09), 544.8 (0.47)", "r²SCAN, half a hole": "536.5 (1.22), 544.4 (0.57), 547.0 (0.45)", "LAK, whole hole": "533.1 (0.75), 536.3 (1.04), 544.7 (0.45)"}, "edge_eV": {"r²SCAN, whole hole": 531.59, "r²SCAN, half a hole": 531.52, "LAK, whole hole": 531.5}, "mean_energy_eV": {"r²SCAN, whole hole": 538.52, "r²SCAN, half a hole": 538.75, "LAK, whole hole": 538.43}}, "absorption_with_the_defect": {"cross-section_in_Mb_at_every_0.5_eV_from_528_eV": {"r²SCAN, whole hole": "0.00 0.00 0.00 0.00 0.01 0.05 0.17 0.35 0.48 0.58 0.68 0.75 0.73 0.72 0.72 0.71 0.78 0.92 0.86 0.70 0.61 0.57 0.56 0.54 0.49 0.46 0.44 0.43 0.42 0.42 0.42 0.41 0.40 0.40 0.43 0.39 0.32 0.31 0.35 0.40 0.41", "r²SCAN, half a hole": "0.00 0.00 0.00 0.01 0.04 0.11 0.23 0.40 0.52 0.58 0.67 0.71 0.73 0.76 0.73 0.76 0.93 1.05 0.98 0.88 0.82 0.77 0.70 0.63 0.61 0.59 0.55 0.54 0.53 0.52 0.50 0.48 0.48 0.51 0.48 0.39 0.35 0.37 0.43 0.44 0.43", "LAK, whole hole": "0.00 0.00 0.00 0.00 0.01 0.07 0.21 0.37 0.49 0.62 0.70 0.73 0.67 0.68 0.71 0.72 0.79 0.88 0.79 0.66 0.59 0.56 0.55 0.52 0.47 0.44 0.43 0.41 0.41 0.40 0.40 0.40 0.38 0.39 0.41 0.36 0.30 0.30 0.35 0.41 0.40"}, "peaks_in_eV_(and_Mb)": {"r²SCAN, whole hole": "533.6 (0.75), 536.6 (0.92)", "r²SCAN, half a hole": "536.5 (1.05), 544.6 (0.52)", "LAK, whole hole": "533.3 (0.73), 536.5 (0.88)"}, "edge_eV": {"r²SCAN, whole hole": 531.23, "r²SCAN, half a hole": 531.05, "LAK, whole hole": 531.12}, "mean_energy_eV": {"r²SCAN, whole hole": 538.54, "r²SCAN, half a hole": 538.67, "LAK, whole hole": 538.45}}, "change_from_the_perfect_film_eV": {"edge": {"r²SCAN, whole hole": -0.37, "r²SCAN, half a hole": -0.47, "LAK, whole hole": -0.38}, "mean energy": {"r²SCAN, whole hole": 0.02, "r²SCAN, half a hole": -0.08, "LAK, whole hole": 0.02}}, "run_times": ["r²SCAN ground state, with core levels and field gradients, in VASP, 2 runs (149 to 150 atoms): 541 to 564 s each on 16 vCPUs (AMD EPYC).", "r²SCAN single point with a core hole, and its absorption at that density, in VASP, 2 runs (149 to 150 atoms): 1,671 to 1,893 s each on 16 vCPUs (AMD EPYC).", "r²SCAN single point with half a core hole, and its absorption at that density, in VASP, 2 runs (149 to 150 atoms): 1,211 to 1,537 s each on 16 vCPUs (Intel Xeon).", "LAK single point with a core hole, and its absorption at that density, in VASP, 2 runs (149 to 150 atoms): 1,675 to 1,781 s each on 16 vCPUs (AMD EPYC).", "LAK ground state, with core levels and field gradients, in VASP, 2 runs (149 to 150 atoms): 404 to 456 s each on 16 vCPUs (AMD EPYC, Intel Xeon)."]}